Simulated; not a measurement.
{"formula": "Nb12IrAu3", "space_group": "Pmmm", "property": "orbital make-up of the electronic states", "method": {"name": "r²SCAN, with Löwdin's projections of the states", "program": "our DFT code", "known_error": "In our tests on 61 crystals, our DFT code and VASP agreed within 0.05 eV on a centre and 1 point on a share nine times in ten, but another choice of orbitals often changes a share by 10 to 60% of itself, and typically moves a centre by 0.1 eV, or by 0.3 for an early metal's d and 0.7 for a metal's p."}, "notes": ["Our DFT code projects the states on free atoms' orbitals, made orthogonal by Löwdin's method, and our own script averages over energy, so counts and shares are approximate.", "A shell's centre is the mean energy of the middle 80% of its filled states, over all its element's atoms, and its marks are the means around their 10% and 90% points. Its count includes its share of the bonds, so a formally empty shell has one too.", "Energies are from the Fermi level, and states are counted down to −12 eV, or −17 for Nb 4d. A shell may have gaps between its marks, so its centre is a mean and needn't be a level. Weight in a distant band can pull a mark far out, and the centre too.", "Densities of states are of both spins, and are converged to about 5%, except beside narrow peaks and in dips. Those at the Fermi level are averaged over about 0.1 eV, so beside a steep edge they take in its tail.", "The rest of the states lies in shells that aren't named, such as most elements' outer s, or in no orbital, as between the atoms. Most metals' empty p shells aren't projected on, so their neighbours' counts and shares take in part of that weight.", "These states are calculated without spin–orbit coupling, which would split Au 5d and Ir 5d."], "values": {"filled_shells": {"Nb 4d": {"electrons_per_atom": 4.3, "centre_eV": -2.16, "lower_mark_eV": -5.2, "upper_mark_eV": -0.5}, "Ir 5d": {"electrons_per_atom": 7.7, "centre_eV": -3.59, "lower_mark_eV": -4.4, "upper_mark_eV": -1.5}, "Au 5d": {"electrons_per_atom": 9.4, "centre_eV": -5.74, "lower_mark_eV": -6.1, "upper_mark_eV": -4.0}}, "states_at_the_fermi_level_per_eV_per_atom": 1.24, "mean_states_per_eV_per_atom_in_ranges_from_the_fermi_level": {"−1.5 to 0 eV": 0.88, "−0.3 to 0 eV": 0.85, "0 to 0.3 eV": 1.27, "0 to 1.5 eV": 0.81}, "shares_at_the_fermi_level_percent": {"Nb 4d": 85, "Au 5d": 5, "Ir 5d": 2, "the rest": 8}, "states_at_the_fermi_level_per_eV_per_atom_of_its_element": {"Nb 4d": 1.41, "Ir 5d": 0.42, "Au 5d": 0.31}}, "structure": {"cell": {"a": 5.194, "b": 5.2, "c": 10.41}, "sites": [["Nb", "2i", 0.2554, 0, 0], ["Nb", "2j", 0.2503, 0, 0.5], ["Nb", "2r", 0, 0.5, 0.1208], ["Nb", "2r", 0, 0.5, 0.3738], ["Nb", "4v", 0.5, 0.254, 0.246], ["Ir", "1f", 0.5, 0.5, 0], ["Au", "1h", 0.5, 0.5, 0.5], ["Au", "2q", 0, 0, 0.2491]], "relaxed_in": "r²SCAN", "starting_structure": "a calculated one from the Materials Project"}, "ground_state": {"method": "r²SCAN", "program": "our DFT code", "energy_above_hull_meV_per_atom": 5, "magnetic_order": "none"}, "notes_on_the_results": {"notes": ["Within 1.5 eV of the Fermi level the density of states, per eV and atom and averaged over about 0.1 eV, is highest (1.32) at +0.05 eV. It stays above half of that from −0.47 to +0.93 eV. Within 1.5 eV of the Fermi level it is lowest (0.42) at +1.20 eV."]}, "run_times": {"this_property": ["Our DFT code, r²SCAN single point with density of states (16 atoms, 196 k-points, 1,183-point k-mesh for the density of states): 42 s on 16 vCPUs (AMD EPYC)."]}}